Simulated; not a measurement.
{"title": "A matched pair for the selective deposition of Mn: Mn(EtCp)₂, with BuSH as the inhibitor, on Cu(111) and on SiOCH", "precursor": "Mn(EtCp)₂ [bis(ethylcyclopentadienyl)manganese]", "inhibitor": "BuSH [butanethiol]", "co-reactant": "H₂ [hydrogen]", "series": ["Selective deposition: each precursor, after BuSH [butanethiol], on two surfaces. The first is bare Cu(111), and the second is methylated amorphous SiO₂ (a model of SiOCH), with 2.8 Si–CH₃ and 1.4 OH per nm²"], "method": "Plane-wave PAW DFT, on periodic slabs. Learned potentials quenched any glass and proposed the poses and paths, and r²SCAN+rVV10 refined the lowest, so it gives the structures, bond lengths and charges. The other functionals' energies are single points on those structures, with hybrids only where the slab has a gap. A lower pose or path may exist, and only a few sorts of first reaction were searched. On a layer those were up to three sorts at what is left of the surface, and one attack on the inhibitor.", "known_errors": "Such calculations failed our test of whether they predict a measured selectivity. A kinetic rule, which we fixed beforehand, turned their energies into a call of growth on one surface, on the other, or with no selectivity. It was right for 22 of 50 published cases (44%), where always saying “no selectivity” is right for 25. Of the 25 selective cases it got 6 and had 3 backwards, and it called 9 of the other 25 selective. Where all the functionals agreed it was right for 19 of 38. On 24 further cases it got 11, as does that same guess. This tests the slabs, the energies and that rule together, and says nothing of any one energy's accuracy. The simpler comparisons of rates that are given here weren't tested themselves, and neither they nor the methods' agreement should be read as a forecast of whether or where a film grows. Each surface is one small, ideal patch, which is taken to stay as it is. A rate is that of the most reactive site that was found, however scarce, so a face with few such sites can seem as reactive as one with many. Steps, grain boundaries, dirt, later reactions, the precursor's decomposition in the gas and the growth of nuclei are left out, so a ratio of first steps' rates isn't a film's selectivity. This method's transition states missed our check against measurements: r²SCAN+rVV10 put 18 of 19, mostly of small molecules on silicon and metals, lower against the gas than experiments do, and was off by 0.38 eV on average (76% of their mean size, or 3.7 decades in a rate at 250 °C), and rev-vdW-DF2 by 0.30 eV (59%). A second check judged r²SCAN+rVV10's mean errors by pass marks that we fixed beforehand. Its measurements are mostly of small molecules, and its desorptions mostly of weakly bound ones, near 200 K. The 55 free-energy barriers to desorption from metals were 22% off, mostly too high, which passes, but is no better than guessing one value for all (rev-vdW-DF2 was 30% off, mostly too low, and misses). Without Au and Ag r²SCAN+rVV10's error is 32%, which would miss. The 31 on bare oxides and graphite were 18% off, which passes (rev-vdW-DF2 was 29% off, and misses). The 20 prefactors of desorption were 1.5 decades off, mostly too high, which only just passes, but is no better than guessing one value for all. The 16 free-energy barriers to a first reaction on metals were 26% off, mostly too low, which misses (rev-vdW-DF2 was 26% off, mostly too low, and misses). The 14 free-energy barriers to a layer's decomposition on metals were 51% off, mostly too high, which misses, and is no better than guessing one value for all (rev-vdW-DF2 was 50% off, and misses). The worst was four times too high, in a perfect layer that left its fragments no free site, and 3 more layers gave no value. The 10 chances that a precursor reacts at a collision were 4.2 decades off, too high in 8, which misses, and is no better than guessing one value for all (rev-vdW-DF2 was 4.0 decades off, too high in 8, and misses). About half of those references are our estimates from the dose that saturates a face, whereas the calculation is for its best site. The 12 chances that H₂ or CH₄ reacts at a collision with a metal were 1.6 decades off, too high in 12, which passes (rev-vdW-DF2 was 1.0 decades off, too high in 10, and passes). The 43 full layers' densities were 27% off, which misses. On metals the outcome was right for 42 of 43 molecules that react on heating, and 18 of 27 that leave whole, which misses. Another 5 of its slowest cases hadn't ended. No rate was checked for a precursor of Mo, Ru or Hf, on a native oxide, or for any precursor on a layer. The SiOCH slab may not be in its lowest form. ", "definitions": "Energies are electronic ones, in eV, with no zero-point term. A binding energy, a top and a reaction energy count from the surface and the molecule apart, and are negative where they lie lower. A reaction's top is its highest saddle, or what stands in for one, and its products may lie higher still. Its barrier is that top above the whole molecule's bound state, as it's given. No barrier was searched between that state and the gas or a path's start, so the desorption barrier is taken as the binding's size. A reaction's values are those of the site where its path was followed, and its product may lie lower at another. A table of the fastest reaction's rates takes each method's own fastest at each temperature. But on a layer each reaction's way in from the gas was followed too, and gives the top where it's the harder step. A layer's loss counts from the intact layer, with any co-reactant apart. It's that of one of the better-held molecules, so a weaker one may go sooner, and the last ones later. A method that has no value for it is given r²SCAN+rVV10's in the fates. Those and the uptakes are a freshly dosed layer's, before any co-reactant. A star marks what is bound to the surface, and ·H a molecule or ligand that has taken up a hydrogen.", "rates": {"about": "Rates are by transition-state theory, from each named method's energies on r²SCAN+rVV10's structures, with a value for each temperature. The spread is the range of the methods' logarithms. rev-vdW-DF2 and optB88-vdW are close kin, so their agreement shows little. Gases are ideal, with their translation, rigid rotation, symmetry number and spin. Calculated vibrations are r²SCAN+rVV10's harmonic ones, of the whole molecule and of the surface's light atoms that it engages. A small imaginary one counts as real, and any under 50 cm⁻¹ is raised to that. Estimated vibrations come from a rule of ours, which turns a gas's rigid motions into soft vibrations and is fitted to calculated ones, so their prefactors are only typical ones. On 919 calculated states, most of them outside that fit, it misses the free energy's thermal part by 12% on average (about 13-fold in a rate at 280 °C), and by far more with bulky ligands, so it's shifted to match a like calculated state where there is one. For a bulky precursor that is bonded or reacting on an insulator's layer, that shift instead comes from fits of ours to how tightly its structure is held, made on about 4,000 calculated states. With each face left out in turn, they miss those states' thermal part by 5% on average (about threefold in a rate at 250 °C). They're less sure in the most crowded states, and at a top that is no saddle. On a conductor's layer the same fits are used, and are less sure, since they were made on insulators. They're corrected there by half of their mean miss on the clean face, for that precursor or else for others. Every site is taken to cover 0.2 nm², to match the calculated one, to ignore its neighbours and to trap each molecule that strikes it while it's empty. Desorption follows from that by detailed balance. “At once” marks a constant over kT/h, about 10¹³ s⁻¹, where this theory fails and no spread is given. A reaction's rate is how fast an unreacted site is converted for good, if that were its only reaction. A product can fall back until its by-product leaves, or until a further step uses it up, which is assumed to take a second. Only the time that a site spends unreacted is counted, so a rate can exceed that step's. A layer's group that leaves as a molecule counts as lost only once it's in the gas. An H atom that splits off an arriving molecule on a metal is assumed not to return. The rate includes the wait for a molecule, so it can't exceed the collisions, and methods that all reach that limit may still differ on the barrier. Tunnelling, other conformers and a weakly bound molecule's free gliding are left out, so the spread isn't the whole error. These are single steps on an ideal face, and not rates of growth.", "celsius": [150, 250, 350], "pressures_Pa": {"precursor": 10, "inhibitor": 100, "co-reactant": 100}}, "surfaces": {"Cu(111)": {"is": "bare Cu(111)", "work_function_eV": {"r²SCAN+rVV10": 4.93}}, "SiOCH": {"is": "methylated amorphous SiO₂ (a model of SiOCH), with 2.8 Si–CH₃ and 1.4 OH per nm²", "note": "This is one patch of 1.5 nm² of one glass, whose sites differ from each other and from other patches'. It has strained small rings, and hollows about 5 Å deep. Its methyls are all on top, where a real low-k film also has them inside, and often pores.", "slab's_band_edges_from_the_vacuum_eV": {"r²SCAN+rVV10": {"highest_filled": -7.73, "lowest_empty": -1.43}, "HSE06-D3(BJ)": {"highest_filled": -8.57, "lowest_empty": -1.24}}}}, "inhibitor_on_the_clean_surfaces": {"Cu(111)": {"cell": "0.88 nm², 64 atoms before the gas, 4×4 k-points and 510 eV", "whole_molecule": {"held_by": "1 bond between its S and the face's Cu", "shortest_distances_Å": {"its S to the face's Cu": 2.34}, "bader_charge_of_the_bound_molecule_e": 0.05, "binding_energy_eV": {"r²SCAN+rVV10": -1.14, "rev-vdW-DF2": -0.9, "optB88-vdW": -1.0, "spread": "0.24 eV (21%)"}, "vibrations": "calculated", "desorption": {"log10_prefactor_per_second_at_250_C": 17.3, "log10_rate_constant_per_second": {"r²SCAN+rVV10": [4.6, 7.0, 8.7], "rev-vdW-DF2": [7.4, 9.3, 10.6], "optB88-vdW": [6.3, 8.4, 9.9], "spread": [2.8, 2.3, 1.9]}}}, "fastest_reaction_by_r²SCAN+rVV10_at_250_C": {"equation": "BuSH → SBu* + H*, by S–H scission", "doubts": ["Some of these results are doubtful; see the notes after them."], "sort": "scission of its S–H bond", "lengths_at_its_top_Å": {"S–H, parting": 1.67}, "bader_charge_of_the_gas's_atoms_at_its_end_e": -0.68, "reaction_energy_eV": {"r²SCAN+rVV10": -1.89, "rev-vdW-DF2": -1.42, "optB88-vdW": -1.44, "spread": "0.47 eV (25%)"}, "vibrations": "calculated", "log10_prefactor_per_second_at_250_C": 13.1, "notes_on_the_results": {"doubts": ["Its reaction energy is that of a lower form of the product, to which no way was calculated."]}}, "other_reactions": [{"equation": "BuSH → SH* + C₄H₉*", "doubts": ["Some of these results are doubtful; see the notes after them."], "r²SCAN+rVV10": {"reaction_energy_eV": -1.34}, "notes_on_the_results": {"doubts": ["At 250 °C its product mostly falls back.", "Its reaction energy is that of a lower form of the product, to which no way was calculated."]}}]}, "SiOCH": {"cell": "1.45 nm², 109 atoms before the gas, 1×1 k-points and 540 eV", "whole_molecule": {"held_by": "1 hydrogen bond between its S and the face's H and 1 hydrogen bond between its H and the face's O", "shortest_distances_Å": {"its S to the face's H": 2.22, "its H to the face's O": 2.27}, "bader_charge_of_the_bound_molecule_e": 0.06, "binding_energy_eV": {"r²SCAN+rVV10": -0.76, "rev-vdW-DF2": -0.75, "optB88-vdW": -0.96, "HSE06-D3(BJ)": -0.87, "ωB97M-V": -0.77, "spread": "0.21 eV (28%)"}, "vibrations": "calculated", "desorption": {"log10_prefactor_per_second_at_250_C": 16.9, "log10_rate_constant_per_second": {"r²SCAN+rVV10": [9.3, 10.8, 11.7], "rev-vdW-DF2": [9.4, 10.8, 11.8], "optB88-vdW": [6.8, 8.8, 10.1], "HSE06-D3(BJ)": [7.9, 9.6, 10.8], "ωB97M-V": [9.1, 10.6, 11.6], "spread": [2.6, 2.0, 1.7]}}}, "fastest_reaction_by_r²SCAN+rVV10_at_250_C": {"equation": "OH* + BuSH → SBu* + H₂O", "sort": "condensation of its S–H with the face's O–H group", "lengths_at_its_top_Å": {"S–H, parting": 1.76, "Si–O, parting": 1.8, "H–O, forming": 1.11, "Si–S, forming": 2.4}, "reaction_energy_with_the_by_product_in_the_gas_eV": {"r²SCAN+rVV10": 0.29, "rev-vdW-DF2": 0.25, "optB88-vdW": 0.14, "HSE06-D3(BJ)": 0.13, "ωB97M-V": 0.24, "spread": "0.16 eV (55%)"}, "desorption_barrier_of_the_by_product_eV": {"r²SCAN+rVV10": 0.32, "rev-vdW-DF2": 0.26, "optB88-vdW": 0.31, "HSE06-D3(BJ)": 0.26, "ωB97M-V": 0.28, "spread": "0.06 eV (19%)"}, "vibrations": "calculated and estimated", "log10_prefactor_per_second_at_250_C": 11.5}, "other_reactions": [{"equation": "BuSH → SBu* + H*, by S–H scission, opening one of the face's Si–O bonds", "r²SCAN+rVV10": {"reaction_energy_eV": -0.4}, "notes_on_the_results": {"doubts": ["At 250 °C its product mostly falls back."]}}]}}, "inhibitor_layers": {"Cu(111)": {"form": "a layer of C₄H₉S from BuSH, held by S–Cu bonds (BuSH → C₄H₉S* + ½ H₂)", "molecules_in_the_cell": 9, "molecules_per_nm2": 6.1, "height_Å": 7.9, "bonds_to_the_face": {"S–Cu": {"for_each_molecule": 3.0, "mean_Å": 2.31}}, "share_of_the_face_hidden_from_above": 0.97, "widest_opening_from_above_Å": 0.4, "widest_opening_with_one_missing_Å": 2.2, "energy_of_adding_the_first_eV": {"r²SCAN+rVV10": -1.59, "rev-vdW-DF2": -1.2, "optB88-vdW": -1.23, "spread": "0.39 eV (25%)"}, "loss_by_heat": {"equation": "C₄H₉S* → C₄H₉* + S*", "doubts": ["Some of these results are doubtful; see the notes after them."], "reaction_energy_eV": {"r²SCAN+rVV10": 1.39, "rev-vdW-DF2": 1.29, "optB88-vdW": 1.25, "spread": "0.14 eV (10%)"}, "vibrations": "calculated and estimated", "log10_rate_of_crossing_its_top_per_molecule_per_second": {"r²SCAN+rVV10": [-5.1, -1.6, 0.7], "rev-vdW-DF2": [-3.7, -0.5, 1.7], "optB88-vdW": [-0.3, 1.9]}, "notes_on_the_results": {"doubts": ["By r²SCAN+rVV10 at 250 °C its product mostly falls back, so its rate of crossing is an upper limit on its decomposing by this path.", "In C₄H₉S* → C₄H₉* + S* nothing was followed to the gas. Its products lie where the path ended, which may be far above their lowest places. So the molecule may decompose nearly as fast as it crosses that top."]}}, "loss_by_H₂": {"equation": "C₄H₉S* + H₂ → BuSH + H*", "reaction_energy_with_the_by_product_in_the_gas_eV": {"r²SCAN+rVV10": 1.69, "rev-vdW-DF2": 1.47, "optB88-vdW": 1.7, "spread": "0.23 eV (14%)"}, "the_same_with_the_product_settled_to_a_lower_form_which_the_rates_do_not_use_eV": {"r²SCAN+rVV10": 1.4, "rev-vdW-DF2": 1.22, "optB88-vdW": 1.45, "spread": "0.23 eV (16%)"}, "vibrations": "calculated", "notes_on_the_results": {"doubts": ["This is of H₂'s binding. No bound state of the whole molecule was found."]}}}, "SiOCH": {"no_layer": "No layer was built, since by r²SCAN+rVV10 the whole molecule leaves within a second even at 100 °C, and no reaction that was found would leave a lasting product within an hour at 1 kPa and up to 400 °C."}}, "run_times": {"about": "Measured hours of all the calculations that this pair draws on, most of which other records share. A card is a GPU.", "programs": ["dft", "dft", "PET-MAD-S 1.6.0", "dft-python", "simple-dftd3 1.7"], "r²SCAN+rVV10": {"core_hours": 3139.69}, "rev-vdW-DF2": {"core_hours": 195.73}, "optB88-vdW": {"core_hours": 203.71}, "HSE06-D3(BJ)": {"core_hours": 27.35, "card_hours": 0.04}, "ωB97M-V": {"core_hours": 41.9, "card_hours": 0.08}, "searches, and other runs": {"core_hours": 784.21, "card_hours": 0.2}}}